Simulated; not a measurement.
{"formula": "TiNbFe4", "space_group": "F-43m", "property": "surface energy and work function", "of": {"face": "(1 1 1)", "terminations": ["3 Fe, with Nb at 1.48 Å beneath it as cut", "Ti, with Fe at 0.49 Å beneath it as cut"]}, "method": {"name": "r²SCAN on a slab", "program": "dft", "known_error": "In our r²SCAN tests on four faces of Fe and Ni, work functions were 0.25 to 1.0 eV too low, and Fe's mean surface energy matched measurement; other magnets' are untested."}, "notes": ["The slab was started in the crystal's magnetic order, and no other was tried at the face.", "The surface stress is rough: in our test on one face of a metal, it went from 0.8 to 1.9 N/m with the mesh and the thickness.", "The moments are sizes, for each element's outermost atoms, however deep those lie. Each is within a sphere whose radius is about 0.4 of its atom's shortest bond, so a change in that bond at the face changes the value by that alone.", "The cut breaks 29.5 Ti–Fe (2.84 Å), 14.8 Fe–Fe (2.42 Å), 14.8 Nb–Fe (2.84 Å) and 4.9 Ti–Nb (2.97 Å) bonds per nm², for the two new faces together.", "The slab's two sides differ, so its energy and stress are their means, and any pair of numbers is in the order of the terminations.", "The slab is bare and stoichiometric. A learned potential (PET-OMat) chose its cut and starting positions, from which r²SCAN relaxed it, with its middle held. A reconstruction may have been missed, and no other thickness was tried.", "The remaining notes are on the crystal's structure and ground state.", "r²SCAN puts the magnetic metals Cr, Fe and Co too low in energy beside many of their compounds, so one that has been made can seem unstable, most of all where that element is among its competing phases.", "r²SCAN can give a metal moments that are too large, or that the real one lacks, and can choose the wrong order."], "caution": "The crystal's structure or ground state is in some doubt; see the notes after the results.", "values": {"mean_surface_energy_J_per_m2": 2.67, "work_function_eV": [4.64, 4.29], "mean_tensile_surface_stress_averaged_over_directions_N_per_m": 1.3, "outer_atoms_move_out_from_slab_middle_A": [{"Fe": -0.07}, {"Ti": -0.15}], "moment_within_spheres_of_topmost_atoms_μB": [{"Fe": 2.75, "Nb": 0.8, "Ti": 0.89}, {"Fe": 2.95, "Nb": 0.83, "Ti": 1.18}], "their_moment_within_spheres_in_the_crystal_μB": [{"Fe": 2.44, "Nb": 0.71, "Ti": 0.88}, {"Fe": 2.44, "Nb": 0.71, "Ti": 0.88}]}, "structure": {"cell": {"a": 6.853}, "sites": [["Ti", "4a", 0, 0, 0], ["Nb", "4c", 0.25, 0.25, 0.25], ["Fe", "16e", 0.6252, 0.6252, 0.6252]], "relaxed_in": "r²SCAN", "starting_structure": "a calculated one from the Alexandria database", "slab": {"atoms": 18, "thickness_A": 11.9, "surface_cell": {"a": 4.85, "b": 4.85, "gamma": 120.0}}}, "ground_state": {"method": "r²SCAN", "program": "dft", "energy_above_hull_meV_per_atom": 15, "magnetic_order": "ferrimagnetic"}, "notes_on_the_results": {"notes": ["Another cut of this face gives 2.82 J/m², as the mean of its two sides.", "The remaining notes are on the crystal's structure and ground state.", "Learned potentials relaxed some other structures of this formula and put them higher, and DFT didn't calculate them, so one may still be lower."]}, "run_times": {"this_property": ["The learned potential PET-OMat, first guess at the structure, which DFT may not use (6 atoms): 10 s on 4 vCPUs (Intel Xeon).", "The learned potential PET-OMat, screening and relaxations of candidate slabs, 3 runs (at most 96 atoms): from 29 s (1 face) to 2.2 min (7 faces) on 16 vCPUs (AMD EPYC), summing to 3.4 min.", "r²SCAN relaxation in a fixed cell, 8 runs (spin-polarised, cell with vacuum): from 32 s (18 atoms, 64 k-points, 5 steps) to 9.6 min (36 atoms, 32 k-points, 5 steps) on 16 vCPUs, summing to 26 min.", "r²SCAN single point, 12 runs (spin-polarised): from 19 s (18 atoms, 144 k-points, cell with vacuum) to 11 min (60 atoms, 48 k-points, cell with vacuum) on 16 vCPUs, summing to 40 min.", "r²SCAN single point, 2 runs (6 atoms, spin-polarised): 3.2 min (2,448 k-points) and 3.4 min (2,736 k-points) on 4 vCPUs (Intel Xeon).", "Together these used 19 vCPU-hours.", "These runs were for 8 cuts of its faces together."]}}